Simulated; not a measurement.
{"formula": "C12H8N4Nd2O14", "space_group": "C2/c", "property": "one free layer's structure and bands, and the energy to peel it off the crystal", "method": {"name": "r²SCAN+rVV10, with HSE06 for the gap that is marked so", "program": "our DFT code", "known_error": "In our tests its exfoliation energies lay within the wide scatter of measurements for three crystals and 35% under the one measurement for a fourth, the gaps of 11 monolayers were on average a fifth narrower than tunnelling spectra give on a substrate (which itself narrows them), and the ionisation energies of three dichalcogenides were within 0.15 eV of the usual values on a substrate, so that with the narrow gaps their affinities came out 0.4 to 0.6 eV too large, while wide-gap BN's ionisation energy was 1.5 eV too small. Those tests were all without HSE06."}, "notes": ["Energies are for each Å² that the layer has in the crystal.", "The layers touch through hydrogen atoms and may be held by hydrogen bonds, which hold none of the crystals in our tests.", "X lies along the layer's a, and Y along its b.", "The band edges leave out the 4f levels of Nd, which may really lie in the gap and set the ionisation energy or the affinity.", "The layer's values leave out spin–orbit coupling.", "The shortest contact between the crystal's layers is O–H.", "The layer was relaxed with about 14 Å of vacuum between its images, keeping its symmetry, and wasn't tested for distortions or unstable vibrations. Its cell is converged to about 0.3% by its stress, with any steps made between relaxations in fixed cells.", "The space group and the ground state are the bulk crystal's, as are the sizes of the errors in the later notes, though their warnings about the method hold for the layer too.", "The remaining notes are on the crystal's structure and ground state.", "Nd is calculated as trivalent, with its 4f electrons held in the core, so their moment and levels are left out. Its PAW file is pslibrary's, regenerated with an added f projector that was set by agreement with VASP.", "The gap in r²SCAN+rVV10 is usually too narrow, but the 4f levels that are left out, above all Pr's and Tb's, can really lie inside a wide gap, and make the real one narrower still."], "caution": "Some of these results are doubtful; see the notes after them.", "structure": {"free_layer": {"layer_group_in_its_standard_setting": "p2/b11", "cell": {"a": 6.368, "b": 13.311, "gamma": 90.0}, "columns": ["element", "x", "y", "height_Å"], "atoms": [["Nd", 0.0708, 0.0333, -3.116], ["Nd", 0.9292, 0.5333, -3.116], ["Nd", 0.0708, 0.4667, 3.116], ["Nd", 0.9292, 0.9667, 3.116], ["C", 0.0134, 0.2801, -3.626], ["C", 0.9866, 0.7801, -3.626], ["C", 0.4103, 0.4528, -3.013], ["C", 0.5897, 0.9528, -3.013], ["C", 0.2127, 0.2783, -2.843], ["C", 0.7873, 0.7783, -2.843], ["C", 0.3664, 0.3495, -2.591], ["C", 0.6336, 0.8495, -2.591], ["C", 0.4572, 0.2047, -1.707], ["C", 0.5428, 0.7047, -1.707], ["C", 0.0622, 0.9499, -0.011], ["C", 0.9378, 0.4499, -0.011], ["C", 0.0622, 0.5501, 0.011], ["C", 0.9378, 0.0501, 0.011], ["C", 0.4572, 0.2953, 1.707], ["C", 0.5428, 0.7953, 1.707], ["C", 0.3664, 0.1505, 2.591], ["C", 0.6336, 0.6505, 2.591], ["C", 0.2127, 0.2217, 2.843], ["C", 0.7873, 0.7217, 2.843], ["C", 0.4103, 0.0472, 3.013], ["C", 0.5897, 0.5472, 3.013], ["C", 0.0134, 0.2199, 3.626], ["C", 0.9866, 0.7199, 3.626], ["O", 0.3263, 0.0774, -4.998], ["O", 0.6737, 0.5774, -4.998], ["O", 0.0578, 0.6946, -3.942], ["O", 0.9422, 0.1946, -3.942], ["O", 0.0712, 0.8622, -3.927], ["O", 0.9288, 0.3622, -3.927], ["O", 0.2877, 0.4998, -3.788], ["O", 0.7123, 0.9998, -3.788], ["O", 0.4215, 0.989, -2.574], ["O", 0.5785, 0.489, -2.574], ["O", 0.1021, 0.9146, -1.142], ["O", 0.8979, 0.4146, -1.142], ["O", 0.113, 0.587, -1.099], ["O", 0.887, 0.087, -1.099], ["O", 0.113, 0.913, 1.099], ["O", 0.887, 0.413, 1.099], ["O", 0.1021, 0.5854, 1.142], ["O", 0.8979, 0.0854, 1.142], ["O", 0.4215, 0.511, 2.574], ["O", 0.5785, 0.011, 2.574], ["O", 0.2877, 0.0002, 3.788], ["O", 0.7123, 0.5002, 3.788], ["O", 0.0712, 0.6378, 3.927], ["O", 0.9288, 0.1378, 3.927], ["O", 0.0578, 0.8054, 3.942], ["O", 0.9422, 0.3054, 3.942], ["O", 0.3263, 0.4226, 4.998], ["O", 0.6737, 0.9226, 4.998], ["N", 0.2732, 0.189, -2.286], ["N", 0.7268, 0.689, -2.286], ["N", 0.4824, 0.8003, -1.861], ["N", 0.5176, 0.3003, -1.861], ["N", 0.4824, 0.6997, 1.861], ["N", 0.5176, 0.1997, 1.861], ["N", 0.2732, 0.311, 2.286], ["N", 0.7268, 0.811, 2.286], ["H", 0.3197, 0.1405, -5.463], ["H", 0.6803, 0.6405, -5.463], ["H", 0.4713, 0.0692, -4.699], ["H", 0.5287, 0.5692, -4.699], ["H", 0.3438, 0.8327, -1.563], ["H", 0.6562, 0.3327, -1.563], ["H", 0.4471, 0.6488, -1.219], ["H", 0.5529, 0.1488, -1.219], ["H", 0.4471, 0.8512, 1.219], ["H", 0.5529, 0.3512, 1.219], ["H", 0.3438, 0.6673, 1.563], ["H", 0.6562, 0.1673, 1.563], ["H", 0.4713, 0.4308, 4.699], ["H", 0.5287, 0.9308, 4.699], ["H", 0.3197, 0.3595, 5.463], ["H", 0.6803, 0.8595, 5.463]], "relaxed_in": "r²SCAN+rVV10"}, "bulk_crystal": {"cell": {"a": 21.201, "b": 6.784, "c": 13.192, "beta": 104.23}, "sites": [["Nd", "8f", 0.1496, 0.0675, 0.1174], ["C", "8f", 0.0032, 0.0721, 0.9556], ["C", "8f", 0.0895, 0.471, 0.2631], ["C", "8f", 0.1323, 0.3854, 0.4265], ["C", "8f", 0.1383, 0.2331, 0.3593], ["C", "8f", 0.1571, 0.422, 0.54], ["C", "8f", 0.1697, 0.0375, 0.3775], ["O", "8f", 0.0469, 0.1087, 0.6143], ["O", "8f", 0.0592, 0.1409, 0.9626], ["O", "8f", 0.159, 0.4019, 0.0694], ["O", "8f", 0.1714, 0.0584, 0.7953], ["O", "8f", 0.1753, 0.2798, 0.6018], ["O", "8f", 0.1928, 0.0277, 0.9674], ["O", "8f", 0.2355, 0.3921, 0.8039], ["N", "8f", 0.1009, 0.4673, 0.8627], ["N", "8f", 0.1117, 0.29, 0.2578], ["H", "8f", 0.0663, 0.4366, 0.6979], ["H", "8f", 0.0871, 0.3353, 0.889], ["H", "8f", 0.2137, 0.2728, 0.8216], ["H", "8f", 0.2183, 0.3963, 0.728]], "relaxed_in": "r²SCAN+rVV10", "starting_structure": "a measured one from the Crystallography Open Database"}}, "values": {"exfoliation_energy_meV_per_Å2": 42.0, "exfoliation_energy_meV_per_atom": 47, "exfoliation_energy_without_relaxing_the_layer_meV_per_Å2": 54.2, "layer_band_gap_eV": 3.73, "layer_gap_is_direct": null, "layer_least_direct_gap_eV": 3.82, "layer_least_direct_gap_at": "X", "layer_band_gap_hse06_eV": 4.6, "layer_ionisation_energy_eV": 6.49, "layer_electron_affinity_eV": 2.75, "layer_magnetic_order_without_4f_moments": "none", "layer_thickness_between_outermost_nuclei_Å": 10.93, "layer_strain_when_freed_percent": {"least": -6.1, "greatest": 0.9}, "layer_spacing_in_the_crystal_Å": 10.28, "shortest_contact_between_layers_Å": 1.7}, "ground_state": {"method": "r²SCAN+rVV10", "program": "our DFT code", "energy_above_hull_meV_per_atom": 116, "magnetic_order_without_4f_moments": "none"}, "notes_on_the_results": {"notes": ["The layer changes its shape when it's freed, with atoms moving by up to 2.0 Å.", "The layer's gap comes out indirect, with its valence top at Γ and its conduction bottom at X, but by under 0.1 eV, too little for the method to settle.", "In HSE06, by our DFT code, at the same positions and without spin–orbit coupling, the layer's gap is 4.60 eV, direct or nearly so. The crystal's gap in HSE06 is 4.54 eV."]}, "run_times": {"this_property": ["Our DFT code, r²SCAN+rVV10 single point, 22 runs (80 atoms): from 17 s to 32 s (both of those: 24 k-points) on 16 vCPUs, summing to 8.0 min.", "Our DFT code, r²SCAN+rVV10 relaxation in a fixed cell, 12 runs (80 atoms): from 46 s (8 k-points, cell with vacuum, 10 steps) to 1.9 min (8 k-points, cell with vacuum, 17 steps) on 16 vCPUs (AMD EPYC), summing to 13 min.", "Our DFT code, r²SCAN+rVV10 single point with band energies, 3 runs (80 atoms, 8 k-points, cell with vacuum): from 43 s (bands at 9 k-points) to 76 s (bands at 30 k-points) on 16 vCPUs (AMD EPYC), summing to 3.0 min.", "Our DFT code, HSE06 single point with band energies, 2 runs (80 atoms): 4.8 min (9 k-points, bands at 3 k-points) and 26 min (4 k-points, bands at 2 k-points, cell with vacuum) on 32 vCPUs (AMD EPYC).", "Together these used 23 vCPU-hours."]}}